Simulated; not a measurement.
{"formula": "ScFe2", "space_group": "P6_3/mmc", "property": "relaxed structure and ground state", "method": {"name": "r²SCAN", "program": "ABINIT 10.8.3", "in_general": "The crystal is relaxed with density functional theory in ABINIT, a plane-wave PAW code, using r²SCAN, a meta-GGA functional, with spin. DFT starts from a learned potential's guess (PET-MAD or PET-OMat) where that lies near the starting structure, and from the starting structure too where the guess goes far. A few collinear magnetic orders are tried wherever a moment survives, and the relaxation keeps the starting symmetry unless such an order lowers it. All this is at 0 K, for perfectly ordered crystals, without zero-point energy, spin–orbit coupling, a Hubbard U or long-range dispersion forces. ABINIT's PAW files are the JTH set, which was made with PBE.", "caveats": ["In our tests r²SCAN made most magnetic metals' net moments too large, a few by over half. A weak moment can be several times too large, and even a large one may not be real.", "r²SCAN puts the magnetic metals Cr, Fe and Co too low in energy beside many of their compounds, so one that has been made can seem unstable, most of all where that element is among its competing phases. In our tests, the formation energies of CoSb, Co₂P, Zr₂Co, HfCo₂, FeGe, FeSi and Cr₃Si lay about 0.1 to 0.2 eV per atom above measured ones, but those of Pt's alloys with Cr or Fe (CrPt₃, FePt, FePt₃ and Fe₃Pt) lay about as far below."]}, "notes": ["r²SCAN puts the magnetic metals Cr, Fe and Co too low in energy beside many of their compounds, so one that has been made can seem unstable, most of all where that element is among its competing phases. In our tests, the formation energies of CoSb, Co₂P, Zr₂Co, HfCo₂, FeGe, FeSi and Cr₃Si lay about 0.1 to 0.2 eV per atom above measured ones, but those of Pt's alloys with Cr or Fe (CrPt₃, FePt, FePt₃ and Fe₃Pt) lay about as far below.", "In our tests r²SCAN made most magnetic metals' net moments too large, a few by over half. A weak moment can be several times too large, and even a large one may not be real."], "values": {"volume_Å3_per_atom": 14.61, "density_g_per_cm3": 5.94, "formation_energy_eV_per_atom": -0.146, "band_gap_eV": 0.0, "magnetic_order": "ferrimagnetic", "net_spin_moment_μB_per_formula_unit": 3.43, "largest_atomic_spin_moment_μB": 2.49}, "structure": {"cell": {"a": 4.988, "c": 8.134}, "sites": [["Sc", "4f", "1/3", "2/3", 0.0631], ["Fe", "2a", 0, 0, 0], ["Fe", "6h", 0.8331, 0.6662, 0.25]], "relaxed_in": "r²SCAN", "starting_structure": "a calculated one from the Materials Project", "before_relaxation": {"space_group": "P6_3/mmc", "cell": {"a": 4.988, "c": 8.138}, "sites": [["Sc", "4f", "1/3", "2/3", 0.0633], ["Fe", "2a", 0, 0, 0], ["Fe", "6h", 0.8331, 0.6662, 0.25]]}}, "notes_on_the_results": {"notes": ["Relaxed ScFe₂: space group P6_3/mmc, 12 atoms in the primitive cell, 14.61 Å³ per atom, 5.94 g/cm³", "Neighbours: Sc has 12 Fe (6 at 2.92 and 6 at 2.93 Å) and 4 Sc (1 at 3.04 and 3 at 3.06 Å). Fe1 has 6 Fe at 2.49 Å and 6 Sc at 2.93 Å [icosahedron]. Fe2 has 6 Fe (4 at 2.49 and 2 at 2.50 Å) and 6 Sc (4 at 2.92 and 2 at 2.93 Å) [icosahedron].", "Formation energy: −0.146 eV per atom, from hcp Sc (space group P6_3/mmc, ferromagnetic in r²SCAN, unlike the real metal; the moments lower it by about 40 meV per atom) and ferromagnetic bcc Fe (space group Im-3m).", "Magnetism: ferrimagnetic, with a net moment of 3.43 μB per formula unit (μ₀M = 0.912 T). The moments within atomic spheres, whose radii are about 0.4 of each atom's shortest bond and so grow with it, are Sc −0.73, Fe1 2.49, Fe2 2.48 μB.", "This is the lowest state found from nine collinear starts (two more did not converge). On the structure relaxed from parallel spins, rougher runs with fewer k-points give the states these energies in meV per Fe, by the share of pairs that are opposed: parallel on Fe1 and Fe2 with Sc opposed, 0; none of Fe1–Fe2 at 2.49 Å and 1/3 of Fe2–Fe2 at 2.50 Å, +115; half of Fe1–Fe2 at 2.49 Å and none of Fe2–Fe2 at 2.50 Å, +150. The list leaves out further states, from +198 up.", "Band gap (r²SCAN): none, so it is a metal. The density of states at the Fermi level, averaged over about 0.1 eV, is 0.70 per eV per atom. Its spin polarisation is 52%, in favour of the minority spin."]}, "run_times": {"this_calculation": ["ABINIT, r²SCAN single point, 13 runs: from 7.4 min (12 atoms, 48 k-points, spin-polarised, light settings) to 7.3 h (24 atoms, 96 k-points, spin-polarised, light settings) on 16 vCPUs, summing to 23 h.", "The learned potential PET-OMat, finite-difference Hessian to precondition DFT's relaxation, 6 runs: from 10 s to 11 s (both of those: 12 atoms) on 4 vCPUs (AMD EPYC), summing to 63 s.", "ABINIT, r²SCAN relaxation, 4 runs (12 atoms, spin-polarised): from 65 min (144 k-points, 4 steps) to 1.8 h (320 k-points, 2 steps) on 16 vCPUs (AMD EPYC), summing to 5.6 h.", "ABINIT, r²SCAN single point, with its SCF unconverged, 2 runs (12 atoms, 196 k-points, spin-polarised, light settings): 2.2 h each on 16 vCPUs (AMD EPYC).", "ABINIT, check of an input that wasn't run, unfinished: 2 s on 16 vCPUs (AMD EPYC).", "ABINIT, r²SCAN single point, unfinished, 3 runs (24 atoms, spin-polarised): from 8.0 h (96 k-points, light settings) to 8.0 h (144 k-points) on 16 vCPUs (AMD EPYC), summing to 24 h.", "ABINIT, r²SCAN relaxation, unfinished, 2 runs (24 atoms, 60 k-points, spin-polarised): 8.0 h each on 16 vCPUs (AMD EPYC).", "ABINIT, r²SCAN single point with band energies (12 atoms, 320 k-points, bands at 88 k-points, spin-polarised): 20 min on 16 vCPUs (AMD EPYC).", "Together these used 1177 vCPU-hours."]}}